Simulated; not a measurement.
{"formula": "Ba4Sr3", "space_group": "I4/mmm", "property": "magnetic ground state among collinear orders", "method": {"name": "r²SCAN", "program": "dft", "known_error": "On metals with no moment on V to Ni or in an f shell in our tests, it told rightly whether a magnet has a net moment or is an antiferromagnet in 4 of 7, gave moments to 7 of 18 that have no magnetic order, and made weak magnets' moments several times too large. Its competing phases and elements may have used any of our builds. Put on one zero, their energies agreed within 0.13 meV per atom in nine of ten, but about one magnetic run in fifty ended in another state."}, "notes": ["The polarisation is averaged over about 0.1 eV."], "caution": "Some of these results are doubtful; see the notes after them.", "structure": {"cell": {"a": 4.99, "c": 35.318}, "sites": [["Ba", "4e", 0, 0, 0.2885], ["Ba", "4e", 0, 0, 0.4296], ["Sr", "2a", 0, 0, 0], ["Sr", "4e", 0, 0, 0.141]], "relaxed_in": "r²SCAN", "starting_structure": "a calculated one from the Alexandria database"}, "values": {"magnetic_order": "ferromagnetic", "kind_of_order_is_decided_in_this_method": true, "net_moment_μB_per_formula_unit": 0.28, "magnetisation_T": 0.007, "spin_polarisation_at_fermi_level_percent": 25, "list_of_orders": [{"order": "parallel spins", "energy_meV_per_magnetic_atom": 0}, {"order": "parallel spins with another filling of the orbitals", "energy_meV_per_magnetic_atom": 21}, {"order": "spins opposed in all of the Sr2–Sr2 pairs at 8.47 Å (0.2 μB on Sr)", "energy_meV_per_magnetic_atom": 36}, {"order": "no moments", "energy_meV_per_magnetic_atom": 38}]}, "ground_state": {"method": "r²SCAN", "program": "dft", "energy_above_hull_meV_per_atom": 0}, "notes_on_the_results": {"notes": ["By their coarse meshes of k-points, the list's energies can be several meV off.", "The moment lies between the atoms. DFT often gives a metal weak moments that the real one lacks, so this one's may not be real.", "This is the lowest state found from seven collinear starts. The list's distances and energies, per Ba or Sr atom, are from rougher runs with fewer k-points, on the structure relaxed from parallel spins. The list leaves out further states, from +22 up."]}}